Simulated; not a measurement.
{"material": "Si₀.₃₇₅Ge₀.₆₂₅/Ge on Ge(110)", "family": "junctions of silicon, germanium and tin", "design": {"substrate": "Ge", "face": "110", "first": "Si0.375Ge0.625", "second": "Ge"}, "junction": "Si₀.₃₇₅Ge₀.₆₂₅/Ge on Ge(110)", "substrate": "Ge", "face": "110", "method": "VASP. Each layer is strained to the substrate's lattice and relaxed in r²SCAN+rVV10. Its band edges are HSE06's, plus the shift that spin–orbit coupling gives the valence edge in r²SCAN. A superlattice of the two, relaxed in r²SCAN, lines them up. An alloy's conduction edge is the centre of its lowest unfolded valley. Its valence edge comes from the centre of its cell's three top levels, split again by the standard three-band formula, with its parents' calculated splitting under this strain and the cell's own strength of spin–orbit coupling.", "check_against_measurements": {"summary": "Against 19 measured junctions on (001), the barrier for holes missed by 0.10 eV on average, which passed narrowly. Most were measured by only one laboratory each, 17 have pure silicon as one side, and only three differ in tin, by up to 10%. The four barriers for electrons all join silicon to alloys with at most 35% germanium, so those in germanium-rich or tin alloys are unchecked, as are junctions of germanium with its tin alloys, the (110) face and the gaps.", "properties": {"barrier for holes": {"bar": "met", "least_change_taken_as_resolved": "0.2 eV"}, "barrier for electrons": {"bar": "missed, with only four measured junctions against the six needed, though those were 0.05 eV off on average", "least_change_taken_as_resolved": "0.2 eV"}}}, "limits": "The atoms are at rest and the interfaces abrupt. Each layer is taken as coherent and uniform, whether or not it could be grown so. This method's gaps are mostly too small, by up to about 0.3 eV in cubic III–V compounds, 0.5 in cubic II–VI ones and 0.9 in ZnO, so it can close a narrow gap that is really open. Against the centre of the top levels in cells of 256 atoms, in r²SCAN without spin–orbit coupling, an alloy's valence edge was mostly within 0.04 eV, but up to 0.12 too low in alloys of very unlike anions, whose highest, partly localised level lay up to 0.18 above it. The small cell also mixes the valleys, so the conduction edge can lie 0.3 eV above the cell's lowest level, and is then uncertain by about 0.1.", "definition": "A barrier is the step in energy that a carrier meets in passing from the first layer into the second, as the mean of the superlattice's two interfaces. For electrons it is the second layer's conduction edge less the first's, and for holes the first layer's valence edge less the second's.", "barriers_eV": {"HSE06": {"electrons": 0.056, "holes": -0.18}, "HSE06 with spin–orbit coupling": {"electrons": 0.056, "holes": -0.243}}, "alignment_as_calculated": "of type II, with electrons in the first layer and holes in the second, whose edges lie 0.66 eV apart, though its smaller barrier is near enough to zero for the method's error to change the type", "first_layer": {"material": "Si0.375Ge0.625", "cell": "one special quasirandom structure of 32 atoms", "unstrained_a_by_Vegards_law_A": 5.568, "mean_strain_in_plane_percent": 1.47, "strain_along_growth_axis_percent": -0.8, "mean_tensile_stress_in_plane_GPa": 3.0, "mean_bond_lengths_A": {"Ge–Ge": 2.459, "Si–Ge": 2.417, "Si–Si": 2.386}, "band_gap_eV": {"HSE06": 0.936, "HSE06 with spin–orbit coupling": 0.903}, "HSE06_valleys_above_conduction_edge_eV": {"Δ": [0.0, 0.0, 0.03], "L": [0.05, 0.02, 0.27, 0.28], "X": [0.13, 0.12, 0.05], "Γ": [0.76]}, "splitting_of_top_two_valence_bands_from_its_parents_under_this_strain_eV": 0.142, "small_cells_own_highest_level_above_the_valence_edge_eV": 0.013, "structure_before_relaxing": {"cell_A": [[7.99, 0.0, 0.0], [0.0, 11.3, 0.0], [0.0, 0.0, 7.806]], "symbols": ["Si", "Ge", "Ge", "Ge", "Si", "Si", "Si", "Ge", "Ge", "Ge", "Si", "Ge", "Ge", "Ge", "Ge", "Si", "Si", "Ge", "Si", "Ge", "Si", "Ge", "Ge", "Si", "Ge", "Ge", "Ge", "Ge", "Ge", "Si", "Ge", "Si"], "positions_A": [[0.0, 0.0, 0.976], [0.0, 1.412, 2.927], [1.998, 2.825, 2.927], [1.998, 4.238, 0.976], [0.0, 0.0, 4.878], [0.0, 1.412, 6.83], [1.998, 2.825, 6.83], [1.998, 4.238, 4.878], [0.0, 5.65, 0.976], [0.0, 7.062, 2.927], [1.998, 8.475, 2.927], [1.998, 9.888, 0.976], [0.0, 5.65, 4.878], [0.0, 7.062, 6.83], [1.998, 8.475, 6.83], [1.998, 9.888, 4.878], [3.995, 0.0, 0.976], [3.995, 1.412, 2.927], [5.993, 2.825, 2.927], [5.993, 4.238, 0.976], [3.995, 0.0, 4.878], [3.995, 1.412, 6.83], [5.993, 2.825, 6.83], [5.993, 4.238, 4.878], [3.995, 5.65, 0.976], [3.995, 7.062, 2.927], [5.993, 8.475, 2.927], [5.993, 9.888, 0.976], [3.995, 5.65, 4.878], [3.995, 7.062, 6.83], [5.993, 8.475, 6.83], [5.993, 9.888, 4.878]]}, "structure_after_relaxing": {"cell_A": [[7.99, 0.0, 0.0], [0.0, 11.3, 0.0], [0.0, 0.0, 7.812]], "symbols": ["Si", "Ge", "Ge", "Ge", "Si", "Si", "Si", "Ge", "Ge", "Ge", "Si", "Ge", "Ge", "Ge", "Ge", "Si", "Si", "Ge", "Si", "Ge", "Si", "Ge", "Ge", "Si", "Ge", "Ge", "Ge", "Ge", "Ge", "Si", "Ge", "Si"], "positions_A": [[0.001, 0.02, 0.952], [-0.031, 1.393, 2.941], [2.002, 2.793, 2.933], [1.997, 4.211, 0.941], [0.004, -0.028, 4.908], [0.026, 1.386, 6.824], [1.972, 2.766, 6.829], [1.997, 4.211, 4.916], [0.004, 5.649, 0.981], [0.028, 7.106, 2.943], [1.995, 8.514, 2.96], [1.999, 9.923, 0.999], [-0.024, 5.613, 4.877], [-0.009, 7.081, 6.822], [2.025, 8.482, 6.804], [1.999, 9.92, 4.862], [3.996, 0.006, 0.98], [4.027, 1.392, 2.941], [5.988, 2.815, 2.958], [5.991, 4.219, 1.0], [3.993, -0.043, 4.879], [3.967, 1.386, 6.824], [6.019, 2.787, 6.806], [5.992, 4.214, 4.861], [3.99, 5.666, 0.95], [3.968, 7.106, 2.943], [5.997, 8.521, 2.955], [5.993, 9.948, 0.963], [4.019, 5.629, 4.908], [4.003, 7.079, 6.822], [5.964, 8.49, 6.808], [5.992, 9.942, 4.894]]}}, "second_layer": {"material": "Ge", "cell": "four atoms", "unstrained_a_by_Vegards_law_A": 5.65, "mean_strain_in_plane_percent": 0.0, "strain_along_growth_axis_percent": -0.0, "mean_tensile_stress_in_plane_GPa": -0.1, "mean_bond_lengths_A": {"Ge–Ge": 2.447}, "band_gap_eV": {"HSE06": 0.812, "HSE06 with spin–orbit coupling": 0.716}, "HSE06_valleys_above_conduction_edge_eV": {"L": [-0.0, -0.0, 0.0, 0.0], "Γ": [0.09], "Δ": [0.24, 0.24, 0.24], "X": [0.44, 0.44, 0.44]}, "r2SCAN_splitting_of_top_two_valence_bands_eV": 0.0, "structure_before_relaxing": {"cell_A": [[3.995, 0.0, 0.0], [0.0, 5.65, 0.0], [0.0, 0.0, 3.995]], "symbols": ["Ge", "Ge", "Ge", "Ge"], "positions_A": [[0.0, 0.0, 0.999], [0.0, 1.412, 2.996], [1.998, 2.825, 2.996], [1.998, 4.238, 0.999]]}, "structure_after_relaxing": {"cell_A": [[3.995, 0.0, 0.0], [0.0, 5.65, 0.0], [0.0, 0.0, 3.995]], "symbols": ["Ge", "Ge", "Ge", "Ge"], "positions_A": [[0.0, 0.0, 0.999], [0.0, 1.412, 2.996], [1.998, 2.825, 2.996], [1.998, 4.238, 0.999]]}}, "superlattice_before_relaxing": {"cell_A": [[7.99, 0.0, 0.0], [0.0, 11.3, 0.0], [0.0, 0.0, 31.604]], "symbols": ["Si", "Ge", "Ge", "Ge", "Si", "Si", "Si", "Ge", "Ge", "Ge", "Si", "Ge", "Ge", "Ge", "Ge", "Si", "Si", "Ge", "Si", "Ge", "Si", "Ge", "Ge", "Si", "Ge", "Ge", "Ge", "Ge", "Ge", "Si", "Ge", "Si", "Si", "Ge", "Ge", "Ge", "Si", "Si", "Si", "Ge", "Ge", "Ge", "Si", "Ge", "Ge", "Ge", "Ge", "Si", "Si", "Ge", "Si", "Ge", "Si", "Ge", "Ge", "Si", "Ge", "Ge", "Ge", "Ge", "Ge", "Si", "Ge", "Si", "Ge", "Ge", "Ge", "Ge", "Ge", "Ge", "Ge", "Ge", "Ge", "Ge", "Ge", "Ge", "Ge", "Ge", "Ge", "Ge", "Ge", "Ge", "Ge", "Ge", "Ge", "Ge", "Ge", "Ge", "Ge", "Ge", "Ge", "Ge", "Ge", "Ge", "Ge", "Ge", "Ge", "Ge", "Ge", "Ge", "Ge", "Ge", "Ge", "Ge", "Ge", "Ge", "Ge", "Ge", "Ge", "Ge", "Ge", "Ge", "Ge", "Ge", "Ge", "Ge", "Ge", "Ge", "Ge", "Ge", "Ge", "Ge", "Ge", "Ge", "Ge", "Ge", "Ge", "Ge"], "positions_A": [[0.001, 0.02, 0.952], [7.96, 1.393, 2.941], [2.002, 2.793, 2.933], [1.997, 4.211, 0.941], [0.004, 11.272, 4.908], [0.026, 1.386, 6.824], [1.972, 2.766, 6.829], [1.997, 4.211, 4.916], [0.004, 5.649, 0.981], [0.028, 7.106, 2.943], [1.995, 8.514, 2.96], [1.999, 9.923, 0.999], [7.966, 5.613, 4.877], [7.981, 7.081, 6.822], [2.025, 8.482, 6.804], [1.999, 9.92, 4.862], [3.996, 0.006, 0.98], [4.027, 1.392, 2.941], [5.988, 2.815, 2.958], [5.991, 4.219, 1.0], [3.993, 11.257, 4.879], [3.967, 1.386, 6.824], [6.019, 2.787, 6.806], [5.992, 4.214, 4.861], [3.99, 5.666, 0.95], [3.968, 7.106, 2.943], [5.997, 8.521, 2.955], [5.993, 9.948, 0.963], [4.019, 5.629, 4.908], [4.003, 7.079, 6.822], [5.964, 8.49, 6.808], [5.992, 9.942, 4.894], [0.001, 0.02, 8.763], [7.96, 1.393, 10.752], [2.002, 2.793, 10.745], [1.997, 4.211, 8.753], [0.004, 11.272, 12.719], [0.026, 1.386, 14.635], [1.972, 2.766, 14.641], [1.997, 4.211, 12.727], [0.004, 5.649, 8.793], [0.028, 7.106, 10.754], [1.995, 8.514, 10.772], [1.999, 9.923, 8.811], [7.966, 5.613, 12.689], [7.981, 7.081, 14.634], [2.025, 8.482, 14.616], [1.999, 9.92, 12.673], [3.996, 0.006, 8.791], [4.027, 1.392, 10.753], [5.988, 2.815, 10.77], [5.991, 4.219, 8.811], [3.993, 11.257, 12.691], [3.967, 1.386, 14.635], [6.019, 2.787, 14.618], [5.992, 4.214, 12.673], [3.99, 5.666, 8.762], [3.968, 7.106, 10.754], [5.997, 8.521, 10.766], [5.993, 9.948, 8.774], [4.019, 5.629, 12.72], [4.003, 7.079, 14.634], [5.964, 8.49, 14.619], [5.992, 9.942, 12.706], [7.99, 0.0, 16.622], [7.99, 1.412, 18.619], [1.998, 2.825, 18.619], [1.998, 4.238, 16.622], [7.99, 0.0, 20.617], [7.99, 1.412, 22.615], [1.998, 2.825, 22.615], [1.998, 4.238, 20.617], [7.99, 0.0, 24.612], [7.99, 1.412, 26.61], [1.998, 2.825, 26.61], [1.998, 4.238, 24.612], [7.99, 0.0, 28.607], [7.99, 1.412, 30.605], [1.998, 2.825, 30.605], [1.998, 4.238, 28.607], [7.99, 5.65, 16.622], [7.99, 7.062, 18.619], [1.998, 8.475, 18.619], [1.998, 9.888, 16.622], [7.99, 5.65, 20.617], [7.99, 7.062, 22.615], [1.998, 8.475, 22.615], [1.998, 9.888, 20.617], [7.99, 5.65, 24.612], [7.99, 7.062, 26.61], [1.998, 8.475, 26.61], [1.998, 9.888, 24.612], [7.99, 5.65, 28.607], [7.99, 7.062, 30.605], [1.998, 8.475, 30.605], [1.998, 9.888, 28.607], [3.995, 0.0, 16.622], [3.995, 1.412, 18.619], [5.993, 2.825, 18.619], [5.993, 4.238, 16.622], [3.995, 0.0, 20.617], [3.995, 1.412, 22.615], [5.993, 2.825, 22.615], [5.993, 4.238, 20.617], [3.995, 0.0, 24.612], [3.995, 1.412, 26.61], [5.993, 2.825, 26.61], [5.993, 4.238, 24.612], [3.995, 0.0, 28.607], [3.995, 1.412, 30.605], [5.993, 2.825, 30.605], [5.993, 4.238, 28.607], [3.995, 5.65, 16.622], [3.995, 7.062, 18.619], [5.993, 8.475, 18.619], [5.993, 9.888, 16.622], [3.995, 5.65, 20.617], [3.995, 7.062, 22.615], [5.993, 8.475, 22.615], [5.993, 9.888, 20.617], [3.995, 5.65, 24.612], [3.995, 7.062, 26.61], [5.993, 8.475, 26.61], [5.993, 9.888, 24.612], [3.995, 5.65, 28.607], [3.995, 7.062, 30.605], [5.993, 8.475, 30.605], [5.993, 9.888, 28.607]]}, "superlattice_after_relaxing": {"cell_A": [[7.99, 0.0, 0.0], [0.0, 11.3, 0.0], [0.0, 0.0, 31.604]], "symbols": ["Si", "Ge", "Ge", "Ge", "Si", "Si", "Si", "Ge", "Ge", "Ge", "Si", "Ge", "Ge", "Ge", "Ge", "Si", "Si", "Ge", "Si", "Ge", "Si", "Ge", "Ge", "Si", "Ge", "Ge", "Ge", "Ge", "Ge", "Si", "Ge", "Si", "Si", "Ge", "Ge", "Ge", "Si", "Si", "Si", "Ge", "Ge", "Ge", "Si", "Ge", "Ge", "Ge", "Ge", "Si", "Si", "Ge", "Si", "Ge", "Si", "Ge", "Ge", "Si", "Ge", "Ge", "Ge", "Ge", "Ge", "Si", "Ge", "Si", "Ge", "Ge", "Ge", "Ge", "Ge", "Ge", "Ge", "Ge", "Ge", "Ge", "Ge", "Ge", "Ge", "Ge", "Ge", "Ge", "Ge", "Ge", "Ge", "Ge", "Ge", "Ge", "Ge", "Ge", "Ge", "Ge", "Ge", "Ge", "Ge", "Ge", "Ge", "Ge", "Ge", "Ge", "Ge", "Ge", "Ge", "Ge", "Ge", "Ge", "Ge", "Ge", "Ge", "Ge", "Ge", "Ge", "Ge", "Ge", "Ge", "Ge", "Ge", "Ge", "Ge", "Ge", "Ge", "Ge", "Ge", "Ge", "Ge", "Ge", "Ge", "Ge", "Ge", "Ge"], "positions_A": [[-0.003, 0.005, 0.992], [7.957, 1.391, 2.963], [2.0, 2.786, 2.943], [1.998, 4.242, 0.981], [0.004, 11.273, 4.925], [0.026, 1.388, 6.834], [1.971, 2.767, 6.839], [1.997, 4.209, 4.925], [-0.001, 5.66, 0.982], [0.026, 7.118, 2.945], [1.996, 8.52, 2.973], [1.998, 9.929, 1.015], [7.966, 5.613, 4.876], [7.981, 7.083, 6.824], [2.027, 8.484, 6.808], [1.999, 9.925, 4.871], [3.998, 0.003, 0.98], [4.029, 1.389, 2.944], [5.99, 2.812, 2.973], [5.992, 4.227, 1.028], [3.992, 11.259, 4.885], [3.967, 1.389, 6.827], [6.02, 2.788, 6.812], [5.992, 4.214, 4.87], [3.996, 5.662, 0.993], [3.97, 7.117, 2.964], [5.995, 8.528, 2.967], [5.993, 9.942, 0.965], [4.02, 5.629, 4.92], [4.003, 7.08, 6.831], [5.962, 8.492, 6.813], [5.992, 9.949, 4.904], [0.001, 0.022, 8.766], [7.958, 1.392, 10.751], [2.002, 2.791, 10.754], [1.997, 4.212, 8.763], [0.004, 11.271, 12.714], [0.025, 1.402, 14.606], [1.97, 2.771, 14.645], [1.997, 4.216, 12.733], [0.004, 5.651, 8.798], [0.029, 7.112, 10.76], [1.995, 8.52, 10.773], [1.999, 9.926, 8.813], [7.965, 5.614, 12.694], [7.982, 7.077, 14.647], [2.027, 8.469, 14.6], [1.999, 9.923, 12.672], [3.995, 0.007, 8.791], [4.028, 1.391, 10.752], [5.989, 2.814, 10.768], [5.992, 4.22, 8.815], [3.993, 11.256, 12.688], [3.969, 1.404, 14.612], [6.021, 2.793, 14.598], [5.992, 4.22, 12.662], [3.991, 5.668, 8.771], [3.967, 7.111, 10.761], [5.997, 8.525, 10.775], [5.993, 9.951, 8.78], [4.02, 5.63, 12.722], [4.002, 7.073, 14.638], [5.962, 8.481, 14.629], [5.992, 9.943, 12.718], [7.995, 0.018, 16.578], [7.992, 1.414, 18.596], [1.999, 2.832, 18.608], [1.997, 4.205, 16.58], [7.99, -0.001, 20.598], [7.99, 1.408, 22.604], [1.998, 2.822, 22.605], [1.997, 4.237, 20.61], [7.99, -0.0, 24.609], [7.991, 1.413, 26.611], [1.998, 2.826, 26.602], [1.998, 4.234, 24.603], [7.99, 0.002, 28.613], [7.993, 1.393, 30.635], [1.998, 2.817, 30.599], [1.998, 4.232, 28.603], [7.994, 5.639, 16.621], [7.992, 7.051, 18.618], [1.996, 8.47, 18.607], [1.998, 9.883, 16.607], [7.99, 5.649, 20.618], [7.99, 7.062, 22.612], [1.997, 8.475, 22.609], [1.998, 9.884, 20.606], [7.991, 5.648, 24.606], [7.99, 7.057, 26.604], [1.998, 8.471, 26.61], [1.998, 9.885, 24.611], [7.991, 5.649, 28.603], [7.989, 7.071, 30.593], [1.997, 8.492, 30.619], [1.998, 9.887, 28.608], [3.992, 0.004, 16.623], [3.993, 1.415, 18.618], [5.991, 2.829, 18.604], [5.992, 4.228, 16.593], [3.996, -0.003, 20.612], [3.995, 1.408, 22.611], [5.992, 2.822, 22.608], [5.993, 4.235, 20.609], [3.995, -0.001, 24.613], [3.995, 1.413, 26.612], [5.993, 2.826, 26.613], [5.993, 4.234, 24.609], [3.996, 0.001, 28.61], [3.993, 1.393, 30.628], [5.992, 2.816, 30.624], [5.993, 4.23, 28.62], [3.989, 5.655, 16.576], [3.993, 7.05, 18.596], [5.994, 8.469, 18.608], [5.993, 9.897, 16.621], [3.995, 5.65, 20.605], [3.995, 7.062, 22.604], [5.993, 8.475, 22.608], [5.992, 9.881, 20.607], [3.995, 5.648, 24.603], [3.996, 7.057, 26.604], [5.993, 8.472, 26.601], [5.993, 9.886, 24.606], [3.995, 5.649, 28.607], [3.997, 7.072, 30.6], [5.994, 8.489, 30.596], [5.993, 9.888, 28.594]]}, "run_times": ["r²SCAN+rVV10 relaxation of a strained layer in VASP, 2 runs (4 to 32 atoms): 65 to 1,815 s each on 16 vCPUs (AMD EPYC, Intel Xeon).", "r²SCAN and HSE06 levels of a strained layer in VASP, 2 runs (4 to 32 atoms): 246 to 2,805 s each on 16 vCPUs (AMD EPYC, Intel Xeon).", "r²SCAN levels of a strained layer, without and with spin–orbit coupling, in VASP, 2 runs (4 to 32 atoms): 62 to 801 s each on 16 vCPUs (AMD EPYC, Intel Xeon).", "r²SCAN relaxation of the superlattice in VASP (128 atoms): 4,069 s on 60 vCPUs (AMD EPYC)."]}